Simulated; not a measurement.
{"formula": "MgSe", "space_group": "F-43m", "property": "point defect", "of": {"defect": "interstitial Mg"}, "method": {"name": "HSE06 supercell at one k-point, with the atoms held where r²SCAN+rVV10 left them after a search in PBEsol, and corrected for its size", "program": "VASP 6.6.1, with our DFT code for the band gap and the permittivities, and pydefect 0.10.1 for the correction"}, "notes": ["Charges from +2 to 0 were calculated, in a supercell of 54 atoms whose images lie 12.6 Å apart. There, at one mean-value k-point, away from Γ, VASP relaxed nine defect structures with PBEsol, and then, with r²SCAN+rVV10, the best at each charge that the defect held. A relaxation stops, often at its first step in the second functional, once it is predicted to gain under 4 meV more in the first or 8 meV in the second, and that gain is counted. One that runs out of steps may have up to 50 meV left. The size correction (after Kumagai and Oba) uses a static permittivity of 6.6.", "Only the nearest neighbours are listed, so longer bonds may be left out.", "The remaining notes are on the crystal's structure and ground state.", "The gap in r²SCAN+rVV10 is typically 20 to 30% too narrow, by our tests."], "caution": "Some of these results are doubtful; see the notes after them.", "structure": {"cell": {"a": 5.928}, "sites": [["Mg", "4a", 0, 0, 0], ["Se", "4c", 0.25, 0.25, 0.25]], "relaxed_in": "r²SCAN+rVV10", "starting_structure": "a calculated one from the Open Quantum Materials Database"}, "values": {"host_band_gap_eV": 3.67, "stable_charges": [2, 1, 0], "further_charges_may_be_stable": true, "transition_levels": [{"charges": "+2/+1", "above_valence_band_eV": null, "below_conduction_band_eV": null}, {"charges": "+1/0", "above_valence_band_eV": null, "below_conduction_band_eV": null}]}, "ground_state": {"method": "r²SCAN+rVV10", "program": "our DFT code", "energy_above_hull_meV_per_atom": 24, "magnetic_order": "none"}, "notes_on_the_results": {"notes": ["VASP then ran HSE06 on three of the defect's structures and on the perfect cell, with the atoms held. Those are the states that were stable in r²SCAN or might become so, and the hybrid hasn't tested any other charge. The valence-band top is the perfect cell's highest level, moved by r²SCAN's step from its k-point to the true top, and the gap of 3.7 eV is HSE06's by our DFT code.", "A carrier that is widely spread in r²SCAN isn't shown to be localised in the hybrid. In so small a cell its exchange with itself and the size correction then make its level too deep, so that isn't settled.", "As the Fermi level rises through the gap, the defect's charge goes from +2 to +1, then 0. (+2/+1) isn't settled, and came out 3.34 eV above the valence-band top and 0.33 eV below the conduction-band bottom. (+1/0) isn't settled: at a charge of 0, a further electron may well be held like the one before it, but this method can't show by how much. It isn't known whether the defect can turn negative.", "Counting from the valence-band top, the study from r²SCAN+rVV10's energies, in the same gap, has (+2/+1) not settled; (+1/0) not settled. Not all of that study's levels are settled.", "At a charge of +2, it has 4 Se at 2.52 Å. At a charge of +1, with one unpaired electron and 53% of the atoms' spin on one Mg and three Se, it has 4 Se at 2.56 to 2.59 Å and 3 Mg at 2.92 to 3.06 Å.", "At a charge of +1 the structure wasn't relaxed in the hybrid, and may spread the electron too far in so polar a crystal, so its level may be deeper.", "These further numbers aren't settled. By HSE06's own states, at +2, +1 and 0, (+1/0) lies 0.07 eV inside the conduction band.", "HSE06 often makes so wide a gap too narrow, by a few tenths of an eV or, in the widest, by over 2 eV, so levels may lie further from one edge or both than is given, and one just inside the true gap may be missed.", "The remaining notes are on the crystal's structure and ground state.", "The crystal lies 24 meV per atom above another structure of this formula, a measured one (COD 9008673) in space group Fm-3m."], "on_the_method": {"known_error": "This sort of defect wasn't checked systematically, but donors' levels deeper than 0.1 eV were 0.3 eV from measured ones on average, and anion vacancies' 0.5 eV."}}, "run_times": {"this_property": ["Our DFT code, r²SCAN single point, 2 runs (2 atoms): 3 s (9×9×9 k-mesh) and 4 s (6×6×6 k-mesh) on 4 vCPUs (AMD EPYC).", "Our DFT code, r²SCAN single point with band energies, 2 runs (2 atoms, 6×6×6 k-mesh): 3 s (bands at 45 k-points) and 5 s (bands at 2 k-points) on 4 vCPUs (AMD EPYC).", "Our DFT code, HSE06 single point with band energies (2 atoms, 5×5×5 k-mesh, bands at 2 k-points): 7 s on 16 vCPUs (AMD EPYC).", "Our DFT code, r²SCAN single point with band energies (2 atoms, 7×7×7 k-mesh, bands at 4 k-points): 3 s on 4 vCPUs (Intel Xeon 6975P-C).", "Our DFT code, r²SCAN DFPT Γ-point phonons, permittivity and Born charges with their ground state (2 atoms, 6×6×6 k-mesh, further k-points of its own for the field's response): 8 s on 4 vCPUs (Intel Xeon Platinum 8488C).", "pydefect, finite-size charge corrections, 14 runs: 2 to 6 s each on 4 vCPUs (AMD EPYC), summing to 38 s.", "Its runs, timed or not, include those on the perfect crystal, and the semilocal search for the defect's structures."]}}